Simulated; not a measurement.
{"series": "Ions by the loss of Cl from RuHₙCl, in the gas", "what_changes": "the number of H ligands, n", "about": "These values are gathered from the members' own records, and the series may have further members that aren't given here. A pair of members is compared in the methods that have both. The methods disagree on it if two put it in opposite orders, each by more than any stated margin, and it's otherwise too close to tell if one is within that margin. Signs are counted likewise. A percentage is null where the mean size is within the margin. Agreement between methods doesn't show that they're right.", "quantities": [{"quantity": "the threshold at 0 K of dissociative attachment, with the electron on what is lost, in eV", "methods_and_checks": ["A threshold is the least energy that an electron has to bring for the parts at rest, with no barrier or resonance calculated, and a negative one means that the step gives out energy. Single points in PySCF, in a triple-zeta basis with diffuse functions (quadruple zeta for CCSD(T)), on ωB97X-D3(BJ) structures, with a shared spin–orbit shift and, unless the value is vertical, zero-point energy. A member may never have been made. Each ion has the lowest form that any start reached. Other isomers weren't searched for, and may lie lower. Thresholds of attachment aren't checked against measurements."], "members": [{"member": "e⁻ + RuCl → Ru + Cl⁻", "note": "The spin–orbit shift, which is only rough for a transition metal's ions, is 0.16 eV for this value. One determinant may give only part of the spin–orbit lowering of the free Ru, so thresholds that produce it may be too high.", "ωB97M-V": 0.36, "PBE0-D3(BJ)": 0.17, "r²SCAN-D4": 0.19, "B2GP-PLYP-D3(BJ)": 0.16, "CCSD(T)": 0.12}, {"member": "e⁻ + RuHCl → RuH + Cl⁻", "note": "The methods disagree on the spin of RuHCl: the triplet is lower in ωB97M-V, by up to 0.05 eV. The relaxed RuHCl is taken as the quintet in every method.", "ωB97M-V": -0.13, "PBE0-D3(BJ)": -0.03, "r²SCAN-D4": 0.06, "B2GP-PLYP-D3(BJ)": -0.07, "CCSD(T)": 0.01}, {"member": "e⁻ + RuH2Cl → RuH2 + Cl⁻", "note": "One start of RuH2Cl rearranged or fell apart, and ended 0.3 eV lower in the search's def2-SVP. The values are for the intact form.", "ωB97M-V": -0.19, "PBE0-D3(BJ)": -0.14, "r²SCAN-D4": -0.01, "B2GP-PLYP-D3(BJ)": -0.1, "CCSD(T)": -0.12}], "agreement": {"margin": 0.05, "all methods": {"on_each_member's_sign": {"agree": 1, "disagree": 1, "too_close_to_tell": 1}, "on_each_pair's_order": {"agree": 2, "disagree": 0, "too_close_to_tell": 1}}, "PBE0-D3(BJ) against ωB97M-V": {"on_each_member's_sign": {"agree": 2, "disagree": 0, "too_close_to_tell": 1}, "on_each_pair's_order": {"agree": 3, "disagree": 0}, "mean_difference": -0.0133, "mean_absolute_difference_as_percent_of_the_mean_size": 50.0, "mean_absolute_difference_in_changes_between_members_as_percent_of_their_mean_size": 52.7}, "r²SCAN-D4 against ωB97M-V": {"on_each_member's_sign": {"agree": 1, "disagree": 1, "too_close_to_tell": 1}, "on_each_pair's_order": {"agree": 3, "disagree": 0}, "mean_difference": 0.0667, "mean_absolute_difference_as_percent_of_the_mean_size": 79.4, "mean_absolute_difference_in_changes_between_members_as_percent_of_their_mean_size": 65.5}, "B2GP-PLYP-D3(BJ) against ωB97M-V": {"on_each_member's_sign": {"agree": 3, "disagree": 0}, "on_each_pair's_order": {"agree": 2, "disagree": 0, "too_close_to_tell": 1}, "mean_difference": -0.0167, "mean_absolute_difference_as_percent_of_the_mean_size": 51.5, "mean_absolute_difference_in_changes_between_members_as_percent_of_their_mean_size": 52.7}, "CCSD(T) against ωB97M-V": {"on_each_member's_sign": {"agree": 2, "disagree": 0, "too_close_to_tell": 1}, "on_each_pair's_order": {"agree": 3, "disagree": 0}, "mean_difference": -0.01, "mean_absolute_difference_as_percent_of_the_mean_size": 66.2, "mean_absolute_difference_in_changes_between_members_as_percent_of_their_mean_size": 69.1}}}, {"quantity": "the threshold at 0 K of dissociative ionisation, in eV", "methods_and_checks": ["A threshold is the least energy that an electron has to bring for the parts at rest, with no barrier or resonance calculated, and a negative one means that the step gives out energy. Single points in PySCF, in a triple-zeta basis with diffuse functions (quadruple zeta for CCSD(T)), on ωB97X-D3(BJ) structures, with a shared spin–orbit shift and, unless the value is vertical, zero-point energy. A member may never have been made. Each ion has the lowest form that any start reached. Other isomers weren't searched for, and may lie lower. The check that follows covers only the members that are marked as within it. On 16 measured thresholds of dissociative ionisation (of halomethanes, three hydrides and three carbonyls), ωB97M-V is off by a mean of 0.25 eV (2.1%), which passes the limit of 3% that was set beforehand, as do its trends."], "members": [{"member": "e⁻ + RuCl → Ru⁺ + Cl + 2 e⁻", "note": "One determinant may give only part of the spin–orbit lowering of the free Ru⁺, so thresholds that produce it may be too high.", "ωB97M-V": 10.82, "PBE0-D3(BJ)": 11.0, "r²SCAN-D4": 11.27, "B2GP-PLYP-D3(BJ)": 10.82, "CCSD(T)": 10.85}, {"member": "e⁻ + RuHCl → RuH⁺ + Cl + 2 e⁻", "note": "The methods disagree on the spin of RuHCl: the triplet is lower in ωB97M-V, by up to 0.05 eV. The relaxed RuHCl is taken as the quintet in every method. The methods disagree on the spin of RuH⁺: the triplet is lower in ωB97M-V, by up to 0.20 eV. The relaxed RuH⁺ is taken as the quintet in every method.", "ωB97M-V": 11.68, "PBE0-D3(BJ)": 11.76, "r²SCAN-D4": 11.96, "B2GP-PLYP-D3(BJ)": 11.63, "CCSD(T)": 11.69}, {"member": "e⁻ + RuH2Cl → RuH2⁺ (rearranged) + Cl + 2 e⁻", "note": "RuH2⁺ has 1 new H–H contact at a bonding distance (0.82 Å). So this value isn't comparable with an intact ion's. One start of RuH2Cl rearranged or fell apart, and ended 0.3 eV lower in the search's def2-SVP. The values are for the intact form.", "ωB97M-V": 10.72, "PBE0-D3(BJ)": 10.83, "r²SCAN-D4": 11.25, "B2GP-PLYP-D3(BJ)": 10.75, "CCSD(T)": 10.82}], "agreement": {"margin": 0.05, "all methods": {"on_each_member's_sign": {"agree": 3, "disagree": 0}, "on_each_pair's_order": {"agree": 2, "disagree": 0, "too_close_to_tell": 1}}, "PBE0-D3(BJ) against ωB97M-V": {"on_each_member's_sign": {"agree": 3, "disagree": 0}, "on_each_pair's_order": {"agree": 3, "disagree": 0}, "mean_difference": 0.123, "mean_absolute_difference_as_percent_of_the_mean_size": 1.1, "mean_absolute_difference_in_changes_between_members_as_percent_of_their_mean_size": 10.4}, "r²SCAN-D4 against ωB97M-V": {"on_each_member's_sign": {"agree": 3, "disagree": 0}, "on_each_pair's_order": {"agree": 2, "disagree": 0, "too_close_to_tell": 1}, "mean_difference": 0.42, "mean_absolute_difference_as_percent_of_the_mean_size": 3.8, "mean_absolute_difference_in_changes_between_members_as_percent_of_their_mean_size": 26.0}, "B2GP-PLYP-D3(BJ) against ωB97M-V": {"on_each_member's_sign": {"agree": 3, "disagree": 0}, "on_each_pair's_order": {"agree": 3, "disagree": 0}, "mean_difference": -0.00667, "mean_absolute_difference_as_percent_of_the_mean_size": 0.2, "mean_absolute_difference_in_changes_between_members_as_percent_of_their_mean_size": 8.3}, "CCSD(T) against ωB97M-V": {"on_each_member's_sign": {"agree": 3, "disagree": 0}, "on_each_pair's_order": {"agree": 2, "disagree": 0, "too_close_to_tell": 1}, "mean_difference": 0.0467, "mean_absolute_difference_as_percent_of_the_mean_size": 0.4, "mean_absolute_difference_in_changes_between_members_as_percent_of_their_mean_size": 9.4}}}, {"quantity": "the threshold at 0 K of dissociative attachment, with the electron on what remains, in eV", "methods_and_checks": ["A threshold is the least energy that an electron has to bring for the parts at rest, with no barrier or resonance calculated, and a negative one means that the step gives out energy. Single points in PySCF, in a triple-zeta basis with diffuse functions (quadruple zeta for CCSD(T)), on ωB97X-D3(BJ) structures, with a shared spin–orbit shift and, unless the value is vertical, zero-point energy. A member may never have been made. Each ion has the lowest form that any start reached. Other isomers weren't searched for, and may lie lower. Thresholds of attachment aren't checked against measurements."], "members": [{"member": "e⁻ + RuCl → Ru⁻ + Cl", "note": "ωB97M-V is 0.39 eV from CCSD(T) for this value, so the main value is unsure. The spin–orbit shift, which is only rough for a transition metal's ions, is 0.11 eV for this value. Its own record has more doubts.", "ωB97M-V": 3.0, "PBE0-D3(BJ)": 2.92, "r²SCAN-D4": 2.92, "B2GP-PLYP-D3(BJ)": 2.81, "CCSD(T)": 2.61}, {"member": "e⁻ + RuHCl → RuH⁻ + Cl", "note": "The methods disagree on the spin of RuHCl: the triplet is lower in ωB97M-V, by up to 0.05 eV. The relaxed RuHCl is taken as the quintet in every method. In ωB97M-V, RuH⁻ is a mixture of spins (⟨S²⟩ is 2.32, against 2.00 for a pure triplet), and no energy is corrected for that.", "ωB97M-V": 2.79, "PBE0-D3(BJ)": 2.89, "r²SCAN-D4": 2.92, "B2GP-PLYP-D3(BJ)": 2.93, "CCSD(T)": 2.79}, {"member": "e⁻ + RuH2Cl → RuH2⁻ + Cl", "note": "One start of RuH2Cl rearranged or fell apart, and ended 0.3 eV lower in the search's def2-SVP. The values are for the intact form.", "ωB97M-V": 2.34, "PBE0-D3(BJ)": 2.51, "r²SCAN-D4": 2.71, "B2GP-PLYP-D3(BJ)": 2.43, "CCSD(T)": 2.33}], "agreement": {"margin": 0.05, "all methods": {"on_each_member's_sign": {"agree": 3, "disagree": 0}, "on_each_pair's_order": {"agree": 2, "disagree": 1}}, "PBE0-D3(BJ) against ωB97M-V": {"on_each_member's_sign": {"agree": 3, "disagree": 0}, "on_each_pair's_order": {"agree": 2, "disagree": 0, "too_close_to_tell": 1}, "mean_difference": 0.0633, "mean_absolute_difference_as_percent_of_the_mean_size": 4.3, "mean_absolute_difference_in_changes_between_members_as_percent_of_their_mean_size": 37.9}, "r²SCAN-D4 against ωB97M-V": {"on_each_member's_sign": {"agree": 3, "disagree": 0}, "on_each_pair's_order": {"agree": 2, "disagree": 0, "too_close_to_tell": 1}, "mean_difference": 0.14, "mean_absolute_difference_as_percent_of_the_mean_size": 7.1, "mean_absolute_difference_in_changes_between_members_as_percent_of_their_mean_size": 68.2}, "B2GP-PLYP-D3(BJ) against ωB97M-V": {"on_each_member's_sign": {"agree": 3, "disagree": 0}, "on_each_pair's_order": {"agree": 2, "disagree": 1}, "mean_difference": 0.0133, "mean_absolute_difference_as_percent_of_the_mean_size": 5.2, "mean_absolute_difference_in_changes_between_members_as_percent_of_their_mean_size": 50.0}, "CCSD(T) against ωB97M-V": {"on_each_member's_sign": {"agree": 3, "disagree": 0}, "on_each_pair's_order": {"agree": 2, "disagree": 1}, "mean_difference": -0.133, "mean_absolute_difference_as_percent_of_the_mean_size": 4.9, "mean_absolute_difference_in_changes_between_members_as_percent_of_their_mean_size": 59.1}}}]}